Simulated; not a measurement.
{"formula": "Sc3Zn", "space_group": "Immm", "property": "Bader charges", "method": {"name": "r²SCAN, with Bader's analysis of the density", "program": "our DFT code", "known_error": "In our tests on over 100 crystals, our DFT code's and VASP's mean charges of an element differed by 0.01 e in the median, and by about 0.3 e at most, in perchlorates, where our DFT code's match a calculation with all the electrons."}, "notes": ["A Bader charge is not an oxidation state: in a salt it's usually smaller, and in an alloy it also counts how the atoms share the space.", "Our own script averages the atoms' charges, and gives any maximum of the density on a bond between two like atoms of a non-metal or metalloid to those atoms.", "Electrons between the atoms, as in an electride, count as an atom's unless the density has a maximum there."], "caution": "Some of these results are doubtful; see the notes after them.", "values": {"mean_charges_e": {"Sc": null, "Zn": -2.13}, "mean_basin_volumes_Å3": {"Sc": 16.2, "Zn": 31.4}, "electrons_outside_the_atoms_per_formula_unit": null}, "structure": {"cell": {"a": 3.46, "b": 4.81, "c": 10.354}, "sites": [["Sc", "2a", 0, 0, 0], ["Sc", "4j", 0.5, 0, 0.2836], ["Zn", "2c", 0.5, 0.5, 0]], "relaxed_in": "r²SCAN", "starting_structure": "a calculated one from the Alexandria database"}, "ground_state": {"method": "r²SCAN", "program": "our DFT code", "energy_above_hull_meV_per_atom": 46, "magnetic_order": "none"}, "notes_on_the_results": {"notes": ["The density has maxima away from the nuclei, whose 0.81 electrons per formula unit belong to no atom.", "Some are so faint that a small change of the density could remove them. Sc has +0.98 e with them and about +0.71 without, so its charge is not settled.", "The basins leave out 7% of the cell, where the density is under 0.001 electrons per bohr³ or belongs to no atom."]}, "run_times": {"this_property": ["Our DFT code, r²SCAN single point with Bader charges (4 atoms, 2,560 k-points): 31 s on 4 vCPUs (AMD EPYC)."]}}